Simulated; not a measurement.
{"formula": "PbAc2Br2", "space_group": "R-3m", "property": "one free layer's structure and bands, and the energy to peel it off the crystal", "method": {"name": "r²SCAN+rVV10, with HSE06 for the gap that is marked so", "program": "dft", "known_error": "In our tests its exfoliation energies lay within the wide scatter of measurements for three crystals and 35% under the one measurement for a fourth, the gaps of 11 monolayers were on average a fifth narrower than tunnelling spectra give on a substrate (which itself narrows them), and the ionisation energies of three dichalcogenides were within 0.15 eV of the usual values on a substrate, so that with the narrow gaps their affinities came out 0.4 to 0.6 eV too large, while wide-gap BN's ionisation energy was 1.5 eV too small. Those tests were all without HSE06."}, "notes": ["The layer's other figures leave out spin–orbit coupling.", "The shortest contact between the crystal's layers is Br–Br.", "The layer was relaxed with about 14 Å of vacuum between its images, keeping its symmetry, and wasn't tested for distortions or unstable vibrations. Its cell is converged to about 0.3% by its stress, with any steps made between relaxations in fixed cells.", "The space group and the ground state are the bulk crystal's, as are the sizes of the errors in the later notes, though their warnings about the method hold for the layer too.", "The remaining notes are on the crystal's structure and ground state.", "The ground state's two gaps alone don't show whether spin–orbit coupling has inverted the bands.", "Without spin–orbit coupling, the gap in r²SCAN+rVV10 of a compound of Pb, Bi or Po can be far wider than the real one, as it is in PbTe and Bi₂Te₃.", "With spin–orbit coupling a gap in r²SCAN+rVV10 is usually too narrow, unless the bands are inverted, so it needn't be nearer the real one than the gap without."], "caution": "Some of these results are doubtful; see the notes after them.", "structure": {"free_layer": {"layer_group_in_its_standard_setting": "p-3m1", "cell": {"a": 4.765, "b": 4.765, "gamma": 120.0}, "columns": ["element", "x", "y", "height_Å"], "atoms": [["Pb", 0.0, 0.0, 0.0], ["Ac", 0.6667, 0.3333, -1.873], ["Ac", 0.3333, 0.6667, 1.873], ["Br", 0.3333, 0.6667, -3.577], ["Br", 0.6667, 0.3333, 3.577]], "relaxed_in": "r²SCAN+rVV10"}, "bulk_crystal": {"cell": {"a": 4.778, "c": 29.721}, "sites": [["Pb", "3a", 0, 0, 0], ["Ac", "6c", 0, 0, 0.3962], ["Br", "6c", 0, 0, 0.2139]], "relaxed_in": "r²SCAN+rVV10", "starting_structure": "a calculated one from the Alexandria database"}}, "values": {"exfoliation_energy_meV_per_Å2": 11.2, "exfoliation_energy_meV_per_atom": 44, "exfoliation_energy_from_a_better_stacking_meV_per_Å2": 15.5, "layer_band_gap_eV": 0.69, "layer_gap_is_direct": false, "layer_least_direct_gap_eV": 0.83, "layer_valence_top_at": "Γ", "layer_conduction_bottom_at": "M", "layer_band_gap_hse06_eV": 0.82, "layer_band_gap_with_spin_orbit_eV": 0.39, "layer_ionisation_energy_eV": 4.11, "layer_electron_affinity_eV": 3.42, "layer_magnetic_order": "none", "layer_thickness_between_outermost_nuclei_Å": 7.15, "layer_strain_when_freed_percent": -0.3, "layer_spacing_in_the_crystal_Å": 9.91, "shortest_contact_between_layers_Å": 3.94}, "ground_state": {"method": "r²SCAN+rVV10", "program": "dft", "energy_above_hull_meV_per_atom": 50, "magnetic_order": "none"}, "notes_on_the_results": {"notes": ["By an estimate from runs of rigid layers, the crystal would gain 4.3 meV/Å² by sliding its layers to another stacking.", "Where the edges lie is less sure than the gap, since other valleys may come close.", "In HSE06, by the DFT code, at the same positions and without spin–orbit coupling, the layer's gap is 0.82 eV, indirect by 0.19 eV. The crystal's gap in HSE06 is 0.70 eV.", "In the DFT code's r²SCAN+rVV10, the layer's gap is 0.39 eV with spin–orbit coupling and 0.69 eV without. The gaps alone don't show whether it has inverted the bands."]}, "run_times": {"this_property": ["r²SCAN+rVV10 single point, 8 runs (5 atoms): from 19 s to 74 s (both of those: 196 k-points) on 4 vCPUs (Intel Xeon), summing to 4.2 min.", "r²SCAN+rVV10 relaxation in a fixed cell, 3 runs (5 atoms, 49 k-points, cell with vacuum, 3 steps): 68 s to 1.8 min each on 4 vCPUs (Intel Xeon), summing to 4.2 min.", "r²SCAN+rVV10 single point with band energies, 4 runs (5 atoms, 49 k-points, cell with vacuum): from 31 s (bands at 16 k-points) to 42 s (bands at 39 k-points) on 4 vCPUs (Intel Xeon), summing to 2.4 min.", "HSE06 single point with band energies, 2 runs (5 atoms, bands at 2 k-points): 30 s (36 k-points, cell with vacuum) and 42 s (100 k-points) on 16 vCPUs (Intel Xeon).", "r²SCAN+rVV10+SOC single point with band energies, 2 runs (5 atoms, 36 k-points, cell with vacuum): 30 s (bands at 7 k-points) and 4.8 min (with a search for the band edges over many further k-points) on 16 vCPUs (Intel Xeon).", "Together these used 2.5 vCPU-hours."]}}